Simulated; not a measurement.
{"formula": "Li3CaMnN3", "space_group": "R-3", "property": "Bader charges", "method": {"name": "r²SCAN, with Bader's analysis of the density", "program": "our DFT code", "known_error": "In our tests on over 100 crystals, our DFT code's and VASP's mean charges of an element differed by 0.01 e in the median, and by about 0.3 e at most, in perchlorates, where our DFT code's match a calculation with all the electrons."}, "notes": ["A Bader charge is not an oxidation state: in a salt it's usually smaller, and in an alloy it also counts how the atoms share the space.", "Our own script averages the atoms' charges, and gives any maximum of the density on a bond between two like atoms of a non-metal or metalloid to those atoms.", "The remaining notes are on the crystal's structure and ground state.", "r²SCAN can choose the wrong magnetic order, or give one to a crystal that really has none."], "caution": "The crystal's structure or ground state is in some doubt; see the notes after the results.", "values": {"mean_charges_e": {"Li": 0.86, "Ca": 1.48, "Mn": 1.2, "N": -1.75}, "mean_basin_volumes_Å3": {"Li": 3.0, "Ca": 12.4, "Mn": 10.1, "N": 18.2}}, "structure": {"cell": {"a": 5.698, "c": 18.412}, "sites": [["Li", "18f", 0.0237, 0.3927, 0.3708], ["Ca", "6c", 0, 0, 0.1625], ["Mn", "6c", 0, 0, 0.4363], ["N", "18f", 0.0058, 0.3017, 0.5868]], "relaxed_in": "r²SCAN", "starting_structure": "a calculated one from the Materials Project"}, "ground_state": {"method": "r²SCAN", "program": "our DFT code", "energy_above_hull_meV_per_atom": 0, "magnetic_order": "antiferromagnetic"}, "notes_on_the_results": {"notes": ["The remaining notes are on the crystal's structure and ground state.", "Without a U, the gap in r²SCAN of a compound with moments on an open d shell can be several times too narrow."]}, "run_times": {"this_property": ["Our DFT code, r²SCAN single point with Bader charges (16 atoms, 245 k-points, spin-polarised): 33 s on 16 vCPUs (AMD EPYC)."]}}